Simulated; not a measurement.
{"material": "anatase TiO₂ with 1 Sr for Ti and 1 O vacancy in 12 formula units, in the lowest arrangement found, stress-free", "wanted": "its permittivity, soft modes and gap, as a capacitor's dielectric", "series": ["anatase TiO₂ with 1 M for Ti and 1 O vacancy in 12 formula units, in the lowest arrangement found, stress-free: M changes", "anatase TiO₂ with n times 1 Sr for Ti and 1 O vacancy, in the lowest arrangement found, stress-free: the share changes"], "method": "Plane-wave PAW DFT in VASP 6.6.1 (a patched build, r10), at 0 K and without spin, in a neutral periodic cell, Ti₁₁SrO₂₃. It has a cutoff of 600 eV, mostly the GW potentials, a correction for Pulay stress, and 16 k-points, moved a quarter of a step off Γ. The learned potential PET-MAD relaxed all 16 distinct arrangements of the added and missing atoms. It then searched for distortions from 190 shaken starts, and PBEsol relaxed its lowest 2 minima and went on from the lowest. The arrangements had two searches, of which the second and longer favoured symmetric ones, and replaced the first only if PBEsol put it 3 meV per formula unit lower. Each functional relaxed the atoms and the lattice itself, and went on downhill wherever a vibration at Γ was unstable, alone or with a strain, whose stiffness was taken from the learned potential. So only distortions with this cell's period were tried. Force constants are by central differences: along all 102 directions in PBEsol, and along the soft and polar ones (21 in r²SCAN+rVV10 and 26 in the LDA) in the others, with PBEsol's between the rest. Optical permittivities and Born charges are by perturbation theory, which VASP doesn't have for meta-GGAs. So each permittivity that is labelled r²SCAN+rVV10 has that functional's structure and forces, but PBEsol's optical part and Born charges on that structure. For fields of 1 MV/cm, the atoms are relaxed at fixed strain under the field's forces on their zero-field Born charges, with the symmetry that the field leaves. Gaps are on a finer mesh through Γ. A hybrid's is for the r²SCAN+rVV10 structure, as PBEsol's gap there plus the hybrid's change from it on a coarse mesh. The dielectric-dependent hybrid is PBE0 with its share of exact exchange set to 1 over PBEsol's mean optical permittivity there.", "definitions": "Permittivities are relative and at fixed strain, for one domain with classical ions at 0 K, and have no part from moving walls, hopping defects or carriers. a, b and c are the conventional axes of the ideal anatase structure, as this cell deforms them. Where it shears them, values along a, b and c are along the three perpendicular directions that lie nearest to them. A mean is a third of the trace. A numerical range is for every force constant being 0.1 eV/Å² stiffer or softer, and a permittivity is given as over a value where a direction that carries a dipole is too flat to resolve. The permittivity between two fields is the change in electric displacement over the change in field, each applied to the relaxed cell. An axis's soft mode is the lowest transverse vibration that gives at least a tenth of the ions' permittivity along it, or else the one that gives most. Where several give about a tenth, a slight change in the forces can change which that is. A negative frequency is an imaginary one. A polar distortion is one that allows a polarisation which the ions on their ideal sites wouldn't, and may be only a dopant's off-centring. Shifts are from the nearest ideal sites, less the anions' mean shift. Their polarisation has no part from the electrons, and includes that of the atoms that move around a dopant or vacancy, which isn't ferroelectricity. Space groups hold within 0.012 Å, and coordinations are Hoppe's effective ones. A cell's framework is the bonds of the cations on Ti's sites, up to 1.3 times each one's mean length. The cell counts as its phase while it keeps most of the ideal framework's bonds, gains few others, and keeps roughly its shape, so it may be tilted, distorted, or rebuilt around a dopant.", "known_errors": ["Against measurements, where the first method is judged by marks that were set beforehand. In these checks alone, a cell with any polar distortion counts as having a 1/ε of 0, since none of the measured crystals is ferroelectric.", "1/ε of rutile, anatase, SnO₂ and GeO₂ at room temperature, in r²SCAN+rVV10, PBEsol and the LDA: 7 values are off by a mean 27%, 31% and 21%, or with signs −23%, −31% and −19% (mark 20%). That misses.", "1/ε of rutile, titanates and BaZrO₃ under 50 K, in r²SCAN+rVV10, PBEsol and the LDA: 6 values are off by a mean 32%, 49% and 31%, or with signs −27%, −49% and −2.7% (mark 20%). That misses.", "1/ε between undoped oxides or their axes, in r²SCAN+rVV10, PBEsol and the LDA: 20 changes are off by 23%, 24% and 26% of their mean size (mark 50%); the sign is right in 20, 20 and 20 of 20 (mark 80%). That passes. Scored again afterwards, with each polar cell's own permittivity: 20 changes are off by 24%, 26% and 26% of their mean size; the sign is right in 20, 19 and 20 of 20.", "1/ε with doping or alloying, in rutile, perovskites and MgO, where Al in rutile has only a sign, in r²SCAN+rVV10, PBEsol and the LDA: 7 changes are off by 132%, 122% and 136% of their mean size (mark 50%); the sign is right in 8, 5 and 7 of 10 (mark 80%). That misses. Scored again afterwards, with each polar cell's own permittivity: 7 changes are off by 62%, 72% and 63% of their mean size; the sign is right in 8, 6 and 7 of 10.", "SrTiO₃'s permittivity between ±1 MV/cm at room temperature, from a fit that is probably extrapolated, and which of two directions in rutile a field lowers more, in r²SCAN+rVV10, PBEsol and the LDA: 1 value is off by 39%, 54% and 17%, or with signs 39%, 54% and 17% (mark 30%); the sign is right in 1, 1 and 1 of 1 (mark 100%). That misses.", "Undoped oxides' soft modes at room temperature, in r²SCAN+rVV10, PBEsol and the LDA: 11 values are off by a mean 17%, 27% and 15%, or with signs −14%, −27% and −9% (mark 15%). That misses.", "Undoped oxides' lattice constants at room temperature, in r²SCAN+rVV10, PBEsol and the LDA: 12 values are off by a mean 0.2%, 0.3% and 1.2%, or with signs −0.2%, −0.3% and −1.2% (mark 0.5%). That passes.", "Undoped oxides' optical permittivity, which for the first method is PBEsol's on its structure, in r²SCAN+rVV10, PBEsol and the LDA: 7 values are off by a mean 15%, 16% and 15%, or with signs 15%, 16% and 15% (mark 10%). That misses.", "Undoped oxides' gaps, mostly optical ones, in HSE06, the dielectric-dependent hybrid, r²SCAN+rVV10, PBEsol and the LDA: 18 values are off by a mean 8%, 6%, 29%, 42% and 40%, or with signs −2.6%, 3.0%, −29%, −42% and −40% (mark 10%); 11 changes are off by 38%, 20%, 38%, 48% and 43% of their mean size (mark 50%); the sign is right in 10, 11, 10, 9 and 10 of 11 (mark 80%). That passes.", "A ferroelectric cell's permittivity is that of one frozen domain. So a dopant or strain that makes it more polar can lower it here, and yet raise it at room temperature, by bringing the Curie point nearer. No such permittivity has a check against measurements.", "A finer k-mesh moved a soft mode's force constant by up to 0.1 eV/Å² in rutile, anatase and SrTiO₃, which is about 3% of a permittivity of 100, and 30% of one of 1,000. Equivalent axes can differ by as much. Four cases were repeated whole on finer meshes, which moved their gaps by under 1%.", "In the first 63 repeats in Quantum ESPRESSO, with other potentials, PBEsol's 1/ε differed by a median 3%. Soft crystals differed more: KTaO₃'s permittivity was about 330 here and 2,500 there, and BaO's 109 and 75.", "A doped cell is one arrangement, and not an average over them. So the arrangement, and the cell's shape, can decide the sign of a change, and of a trend with the share.", "The learned potential slightly favours polar forms. Of the first 135 cells that were searched again from another seed, two ended lower, by 1 and 4 meV per formula unit. "], "doubts": ["Some of these results are doubtful; see the notes after them."], "static_permittivity_along_a_b_c": {"r²SCAN+rVV10": [43.0, 36.7, 26.3], "PBEsol": [44.9, 38.7, 27.9], "LDA": [38.3, 35.5, 25.5]}, "mean_static_permittivity": {"r²SCAN+rVV10": 35.4, "PBEsol": 37.2, "LDA": 33.1}, "optical_permittivity_along_a_b_c": {"PBEsol on the r²SCAN+rVV10 structure": [6.21, 5.89, 5.61], "PBEsol": [6.19, 5.88, 5.6], "LDA": [6.25, 6.01, 5.64]}, "along a (the most polarisable axis in PBEsol)": {"static_permittivity's_numerical_range": {"r²SCAN+rVV10": [41.5, 45.0], "PBEsol": [43.5, 46.7], "LDA": [37.4, 39.5]}, "permittivity_between_fields_of_±1_MV_per_cm": {"r²SCAN+rVV10": 42.4, "PBEsol": 44.4, "LDA": 38.0}, "polarisation_gained_in_each_field_uC_per_cm2": {"r²SCAN+rVV10": [3.75, 3.59], "PBEsol": [3.94, 3.74], "LDA": [3.29, 3.26]}, "energy_stored_in_each_field_J_per_cm3": {"r²SCAN+rVV10": [1.87, 1.78], "PBEsol": [1.97, 1.85], "LDA": [1.64, 1.61]}}, "soft_mode_along_a_b_c_per_cm": {"r²SCAN+rVV10": [59, 230, 287], "PBEsol": [61, 222, 246], "LDA": [63, 275, 285]}, "its_share_of_the_ions'_permittivity": {"r²SCAN+rVV10": [0.14, 0.09, 0.13], "PBEsol": [0.11, 0.1, 0.11], "LDA": [0.11, 0.12, 0.1]}, "the_cell's_lowest_and_highest_optical_vibration_per_cm": {"PBEsol": [61, 904]}, "gap_eV": {"r²SCAN+rVV10": 3.05, "PBEsol": 2.67, "LDA": 2.66, "HSE06": 4.26, "dielectric-dependent hybrid": 4.23}, "dielectric-dependent_hybrid's_share_of_exact_exchange": 0.169, "space_group": {"r²SCAN+rVV10": "P1, whose arrangement is itself polar", "PBEsol": "P1, whose arrangement is itself polar", "LDA": "P1, whose arrangement is itself polar"}, "a_b_c_A": {"r²SCAN+rVV10": [3.708, 3.499, 10.808], "PBEsol": [3.711, 3.497, 10.804], "LDA": [3.677, 3.46, 10.724]}, "angles_deg": {"r²SCAN+rVV10": [86.9, 90.0, 89.9], "PBEsol": [87.0, 90.0, 89.9], "LDA": [86.6, 90.0, 90.0]}, "volume_per_formula_unit_A3": {"r²SCAN+rVV10": 35.01, "PBEsol": 35.01, "LDA": 34.05}, "mean_polar_shift_of_Ti_along_a_b_c_A": {"r²SCAN+rVV10": [0.004, 0.047, -0.038], "PBEsol": [0.003, 0.045, -0.038], "LDA": [0.004, 0.051, -0.039]}, "polarisation_of_the_ions'_shifts_by_formal_charges_uC_per_cm2": {"r²SCAN+rVV10": 12.7, "PBEsol": 12.1, "LDA": 13.6}, "what_explains_them_in_r²SCAN+rVV10": {"by_element": {"Ti": {"mean_bond_A": 1.92, "shortest_bond_A": 1.743, "coordination": 5.3, "largest_shift_A": 0.9, "mean_PBEsol_born_charge_along_a_b_c_e": [6.14, 5.68, 5.31]}, "Sr": {"mean_bond_A": 2.478, "shortest_bond_A": 2.29, "coordination": 4.7, "largest_shift_A": 0.49, "mean_PBEsol_born_charge_along_a_b_c_e": [2.51, 2.82, 3.01]}, "O": {"largest_shift_A": 1.07, "mean_PBEsol_born_charge_along_a_b_c_e": [-3.04, -2.84, -2.67]}}, "framework's_bonds": {"ideal": 69, "lost": 2, "new": 4}, "cations_on_the_sites_beside_each_anion_vacancy": ["Sr Ti Ti"], "valence_edge": {"over_the_mean_potential_at_the_oxygen_cores_eV": 122.27, "elements'_shares": {"O": 0.93, "Ti": 0.06}}, "conduction_edge": {"over_the_mean_potential_at_the_oxygen_cores_eV": 125.32, "elements'_shares": {"Ti": 0.95, "O": 0.05}}}, "changes": {"from": "anatase TiO₂, stress-free", "1000 over the mean static permittivity": {"r²SCAN+rVV10": 7.3, "PBEsol": 7.6, "LDA": 7.8, "methods_agree_on_the_sign": "yes"}, "the permittivity between fields of ±1 MV/cm along the most polarisable axis": {"r²SCAN+rVV10": -14.9, "PBEsol": -18.2, "LDA": -15.1, "methods_agree_on_the_sign": "yes"}, "the gap, in eV": {"r²SCAN+rVV10": 0.5, "PBEsol": 0.53, "LDA": 0.55, "HSE06": 0.57, "dielectric-dependent hybrid": 0.73, "methods_agree_on_the_sign": "yes"}}, "r²SCAN+rVV10_structure": {"cell_A": [[7.417, 0.009, 0.026], [1.832, 5.388, 5.556], [1.83, -5.106, 5.262]], "fractional_positions": {"Ti": "0.9770 0.3456 0.7056; 0.0286 0.9789 0.9092; 0.0119 0.6717 0.3035; 0.4882 0.3464 0.7180; 0.3396 0.1062 0.5397; 0.5310 0.9717 0.9055; 0.4984 0.6881 0.3065; 0.3740 0.3868 0.1402; 0.3897 0.7182 0.7194; 0.8644 0.4478 0.0889; 0.8921 0.7448 0.6959", "Sr": "0.8669 0.1356 0.3847", "O": "0.0697 0.1207 0.6088; 0.2831 0.6169 0.2591; 0.3991 0.5324 0.8936; 0.2487 0.3227 0.6816; 0.4651 0.2149 0.9545; 0.5645 0.1192 0.6042; 0.3634 0.2144 0.3171; 0.4095 0.8630 0.4761; 0.3016 0.9688 0.8238; 0.4708 0.5494 0.5445; 0.6119 0.4240 0.1851; 0.1191 0.7663 0.7600; 0.4909 0.8552 0.1149; 0.8877 0.5479 0.8728; 0.7495 0.3375 0.6577; 0.9463 0.2249 0.9679; 0.0872 0.4298 0.1739; 0.9303 0.8486 0.4695; 0.7749 0.6473 0.2523; 0.7993 0.9533 0.8520; 0.9846 0.5428 0.5346; 0.6218 0.7704 0.7437; 0.0133 0.8796 0.1273"}}, "notes_on_the_results": {"doubts": ["The anatase cell is partly rebuilt, since its framework has 4 bonds that the ideal phase lacks."]}, "run_times": ["a search with the learned potential PET-MAD (35 atoms): 205 s on 16 vCPUs (AMD EPYC).", "a search with the learned potential PET-MAD (35 atoms): 681 s on 32 vCPUs (AMD EPYC).", "PBEsol relaxation in VASP, 3 runs (35 atoms): 283 to 737 s each on 32 vCPUs (AMD EPYC, Intel Xeon).", "PBEsol forces on displaced atoms in VASP, 17 runs (35 atoms): 1,170 to 2,709 s each on 32 vCPUs (AMD EPYC, Intel Xeon).", "r²SCAN+rVV10 relaxation in VASP (35 atoms): 1,254 s on 32 vCPUs (AMD EPYC).", "PBEsol permittivity and Born charges by perturbation theory in VASP, 2 runs (35 atoms): 1,512 to 1,791 s each on 32 vCPUs (AMD EPYC).", "r²SCAN+rVV10 forces on displaced atoms in VASP, 13 runs (35 atoms): 740 to 1,757 s each on 32 vCPUs (AMD EPYC, Intel Xeon).", "r²SCAN+rVV10 relaxation under constant forces in VASP, 2 runs (35 atoms): 1,486 to 1,897 s each on 32 vCPUs (AMD EPYC, Intel Xeon).", "r²SCAN+rVV10 levels on a fine mesh in VASP (35 atoms): 640 s on 32 vCPUs (AMD EPYC).", "PBEsol relaxation under constant forces in VASP, 2 runs (35 atoms): 598 to 625 s each on 32 vCPUs (AMD EPYC).", "PBEsol levels on a fine mesh in VASP, 2 runs (35 atoms): 468 to 576 s each on 32 vCPUs (AMD EPYC).", "LDA relaxation in VASP (35 atoms): 842 s on 32 vCPUs (AMD EPYC).", "LDA forces on displaced atoms in VASP, 9 runs (35 atoms): 273 to 2,205 s each on 32 vCPUs (AMD EPYC, Intel Xeon).", "LDA permittivity and Born charges by perturbation theory in VASP (35 atoms): 1,665 s on 32 vCPUs (AMD EPYC).", "LDA relaxation under constant forces in VASP, 2 runs (35 atoms): 422 to 759 s each on 32 vCPUs (AMD EPYC).", "LDA levels on a fine mesh in VASP (35 atoms): 497 s on 32 vCPUs (AMD EPYC).", "HSE06 single point in VASP (35 atoms): 1,103 s on 32 vCPUs (Intel Xeon).", "dielectric-dependent hybrid single point in VASP (35 atoms): 812 s on 32 vCPUs (AMD EPYC)."]}